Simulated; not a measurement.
{"formula": "Ag2BiO3", "space_group": "Pnn2", "property": "spin–orbit splittings at the band edges", "method": {"name": "r²SCAN with spin–orbit coupling", "program": "dft", "known_error": "In our tests on 11 semiconductors with no atom heavier than tellurium, r²SCAN's split-off energies were typically 5% under the measured ones (in Carrier and Wei, arXiv:cond-mat/0403409), while its gaps are usually too narrow, and its spin splittings have had only one test against measurement (Sakano et al., arXiv:1205.3005)."}, "notes": ["The bands, and so the gap, were made self-consistent with spin–orbit coupling, with no atom moved.", "Coordinates of k are in the reciprocal axes of the conventional cell.", "The remaining notes are on the crystal's structure and ground state.", "r²SCAN puts Cu's and Ag's filled d levels too high, so such a compound's gap is typically 0.8 to 1.5 eV too narrow, and can close."], "values": {"r²SCAN_gap_without_the_coupling_eV": 0.97, "r²SCAN_gap_with_the_coupling_eV": 0.92, "valence_top_at": "zone-boundary point k = (0.5, 0.5, 0.5)", "conduction_bottom_at": "near k = (0.42, 0.5, 0.5)", "valence_spin_splitting_meV": 0, "valence_spin_splitting_coefficient_α_eV_Å": "under 0.05", "conduction_spin_splitting_meV": 45, "conduction_spin_splitting_coefficient_α_eV_Å": 0.27}, "measured": ["Measured: band gap 1.25 eV (orthorhombic Pnn2, ceramic, spectroscopic ellipsometry).", "Measured: optical gap 1.25 eV (roughly, at an unstated temperature, by spectroscopic ellipsometry, on a polycrystal)."], "structure": {"cell": {"a": 6.041, "b": 6.302, "c": 9.594}, "sites": [["Ag", "4c", 0.0278, 0.2466, 0], ["Ag", "4c", 0.2467, 0.4989, 0.257], ["Bi", "2a", 0, 0, 0.3555], ["Bi", "2b", 0, 0.5, 0.646], ["O", "4c", 0.1086, 0.7862, 0.5076], ["O", "4c", 0.1738, 0.8156, 0.1969], ["O", "4c", 0.197, 0.6786, 0.8187]], "relaxed_in": "r²SCAN", "starting_structure": "a measured one from the Crystallography Open Database"}, "ground_state": {"method": "r²SCAN", "program": "dft", "energy_above_hull_meV_per_atom": 0, "magnetic_order": "none"}, "notes_on_the_results": {"notes": ["Without the coupling, neither edge is a threefold level that lies clear of the other bands, so no split-off energy is given.", "Spins at the valence edge: the band's two branches lie within 1 meV of each other. Near the zone-boundary point k = (0.5, 0.5, 0.5) they have no splitting that is linear in k, or one with a coefficient under 0.05 eV Å. The fit gives about 0.032, which is too small to be resolved here.", "Spins at the conduction edge: the band's two branches lie 45 meV apart. The edge lies 0.087 Å⁻¹ from the zone-boundary point k = (0.5, 0.5, 0.5), where time reversal makes them meet, and 13 meV lower than the band there. Near that point they part by 2αk, with a linear coefficient α of 0.27 eV Å along [1 0 0], 0.18 along [0 1 0], and next to nothing at right angles to both. The spins turn the opposite way to k as k goes round the point, in Dresselhaus's pattern. Their component along any one axis makes up at most 70% of their squared length, with each direction of k weighted by its splitting squared. Rashba's pattern makes up 4% of the spins' squared length, with the same weights.", "The remaining notes are on the crystal's structure and ground state.", "The crystal's relaxation began in space group Pc with 24 atoms in the primitive cell, and ended within 0.03 Å of the higher symmetry of space group Pnn2."]}, "run_times": {"this_property": ["r²SCAN+SOC single point with band energies (24 atoms, 24 k-points, with a search for the band edges over many further k-points): 2.4 min on 16 vCPUs (AMD EPYC)."]}}